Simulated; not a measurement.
{"formula": "Ba2RhZn", "space_group": "P6_3/mmc", "property": "electric field gradients and quadrupole couplings", "method": {"name": "r²SCAN+rVV10", "program": "dft", "known_error": "In our tests on 74 crystals, none a known magnet or with a U, 83 quadrupole couplings lay typically 10% from the measured ones, but small ones can be far off, and in four salts with nearly degenerate d orbitals Fe's Mössbauer splittings were mostly 1.6 to 3 times too large."}, "notes": ["The gradients are for atoms at rest. Vzz is the tensor's principal value of largest size. A coupling is the size of eQVzz/h, for the isotope's tabulated quadrupole moment Q (Stone, IAEA, INDC(NDS)-0833, 2021).", "The gradients are those of the magnetic state, whose order, uneven filling of the orbitals or slight distortion can give a site a gradient or an asymmetry that the structure's symmetry forbids. Where it makes a site's atoms differ, the largest is given. An NQR line leaves out the hyperfine field of that order, which would split it."], "caution": "Some of these results are doubtful; see the notes after them.", "structure": {"cell": {"a": 4.42, "c": 16.737}, "sites": [["Ba", "4f", "1/3", "2/3", 0.6241], ["Rh", "2c", "1/3", "2/3", 0.25], ["Zn", "2b", 0, 0, 0.25]], "relaxed_in": "r²SCAN+rVV10", "starting_structure": "a calculated one from the Open Quantum Materials Database"}, "values": {"sites": {"Ba": {"Vzz_1e21_V_per_m2": -3.66, "asymmetry": 0.0, "isotope": "137Ba", "quadrupole_coupling_size_MHz": 20.9, "highest_NQR_line_MHz": 10.5}, "Rh": {"Vzz_1e21_V_per_m2": 5.87, "asymmetry": 0.0}, "Zn": {"Vzz_1e21_V_per_m2": 7.88, "asymmetry": 0.0, "Vzz_axis": "along c", "isotope": "67Zn", "quadrupole_coupling_size_MHz": 23.3, "highest_NQR_line_MHz": 6.98}}}, "ground_state": {"method": "r²SCAN+rVV10", "program": "dft", "energy_above_hull_meV_per_atom": 0, "magnetic_order": "antiferromagnetic"}, "notes_on_the_results": {"notes": ["At Ba and Rh, a coarser mesh of k-points may change the gradient by up to a quarter, or by 0.04 × 10²¹ V/m² where it is small.", "The remaining notes are on the crystal's structure and ground state.", "Each spin is spread over several atoms or lies between them. The spin density's absolute value adds up to 0.60 μB per formula unit, and the moments within atomic spheres, without their signs, to 0.08. The state that counts as parallel spins has a net moment of 0.56 μB per formula unit. DFT often gives a metal weak moments that the real one lacks, so this one's may not be real."]}, "run_times": {"this_property": ["r²SCAN+rVV10 single point with electric field gradients, 3 runs (8 atoms, spin-polarised): from 3.9 min to 7.7 min (both of those: 1,805 k-points) on 16 vCPUs (Intel Xeon), summing to 16 min.", "r²SCAN+rVV10 single point with electric field gradients (8 atoms, 900 k-points, spin-polarised): 4.3 min on 4 vCPUs (Intel Xeon).", "Together these used 4.6 vCPU-hours."]}}